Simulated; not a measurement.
{"subject": "Diffusion of Ru along the Σ17 (530)[001] symmetric tilt boundary of Mo (bcc)", "series": ["Solutes and the host's own atoms diffusing along the Σ17 (530)[001] symmetric tilt boundary of Mo (bcc), in which the moving element changes", "Diffusion of Ru along grain boundaries of Mo (bcc), in which the boundary changes", "Diffusion of Ru along the Σ17 (530)[001] symmetric tilt boundary of metals, in which the host changes"], "method": "Plane-wave PAW r²SCAN in our DFT code, at a cutoff of 450 eV, with no spin–orbit coupling, zero-point energy, tunnelling or entropy. The periodic cell has 144 sites and one defect, 9.5 Å from its images. Its size is fixed, as are the atoms at its second boundary, 13.2 Å away. The perfect crystal's cell has 128 sites, and meshes that are about as dense. A learned potential proposed the defect's forms and the hops between them, some of several atoms at once, within about 4.5 Å of the boundary. An optimiser of ours then relaxed on r²SCAN's forces the forms that might be lowest, and the forms and saddles of the lowest routes, aiming at 0.03 eV/Å, on 4 k-points and with a Gaussian smearing of 0.25 eV. Those runs had no spin. It passed by those of the host's hops that the potential, corrected by the case's DFT results, put about 0.3 eV or more under their route's top. Hops in which atoms pass from site to site in a ring round the cell were left out. Each relaxed hop was traced from end to end, in steps that move no atom by more than about 1 Å, so a short one may have no points but its ends and its top. No frequencies were calculated. Each energy is a single point on 25 k-points, with a search for lower electronic states, extrapolated from a smearing of 0.15 eV. There the program solves a few k-points and interpolates to the rest, and the search's trials take a coarser mesh. The other methods are such single points on r²SCAN's deciding structures, on 25 k-points, scaled to their own volume of Mo: PBEsol (360 eV, lengths × 0.9932) and RPBE (360 eV, lengths × 1.008). Lengths, charges and moments are r²SCAN's. A route is a chain of hops that carries Ru on without end, at least partly along the named direction, and its migration barrier is its highest point over that defect's lowest form. A guest and its vacancy or extra atom travel together, within about half the cell's width, so routes on which they part are left out. Each activation energy counts from the lowest state in its own cell, so where the boundary binds the mover it can have a higher one than the crystal and still carry more. An activation energy adds the cost of forming that defect from the lowest state of Ru in the same cell, with the host's atoms taken from or given to the perfect crystal.", "known_errors": "In random cases without a gap, a second search, twice as hard and on another potential, changed the easiest direction's value by 0.03 eV on average (2% of the mean value), and by over 0.1 eV in 4 of 32, and the other direction's by 0.02 eV on average (1% of the mean value), and by over 0.1 eV in 3 of 32. In tests, mostly of metals' grain boundaries, a new search in a cell of about twice the area changed the easiest direction's value by 0.15 eV on average (8% of the mean value), and by over 0.1 eV in 7 of 12, and the other direction's by 0.13 eV on average (6% of the mean value), and by over 0.1 eV in 3 of 11. One ordered boundary or interface at 0 K isn't a real one, which is more disordered and has many routes.", "lab_check": "This sort missed its lab check, of activation energies in metals. Differences between guests in one metal were off by 0.41 eV, or 148% of their measured size. Differences between metals' self-diffusion were off by 0.50 eV, or 54% of their measured size. Most guests' measurements are of the triple product, which includes segregation, and were compared with the route's top over the guest in the perfect crystal. The median of three of our higher-energy boundaries stood for a polycrystal. Each was taken in its easiest direction, though a real polycrystal needs the harder ones too.", "clean_boundary": {"method": "r²SCAN", "crystal": "bcc", "sigma": 17, "disorientation_deg": 28.07, "energy_J_m2": 2.053, "excess_volume_A": 0.22, "work_of_separation_J_m2": 4.55, "roomiest_hole_radius_A": 2.0, "roomiest_hole_radius_in_the_bulk_A": 1.76, "repeat_in_coincidence_cells": 1, "found_by": "A search of 2,924 trials on interatomic potentials, ranked by the learned PET-MAD, varied the grains' slide, the boundary's number of atoms and its repeat, at the crystal's composition. r²SCAN relaxed the lowest candidates, and this is the lowest of those that ended soundly, or the simplest that ties with it."}, "in_the_perfect_crystal": [{"defect": "Ru on a site", "searched": {"PET-MAD": {"starts": 5, "forms": 1}, "r²SCAN": {"forms": 1}}, "forms": [{"form": "A", "Ru": {"neighbours_A": {"Mo": [2.74, 2.74, 2.74, 2.74, 2.74, 2.74, 2.74, 2.75, 3.12, 3.12, 3.12, 3.12, 3.12, 3.12]}, "next_atom_beyond_those_A": 4.45, "Voronoi_volume_A3": 15.7, "from_the_nearest_Mo_site_A": 0.0, "Bader_charge_e": -0.86}, "over_the_lowest_form_eV": {"r²SCAN": 0.0}}], "lowest_form_over_the_lowest_state_of_Ru_here_eV": {"r²SCAN": 0.0, "PBEsol": 0.0, "RPBE": 0.0}}, {"defect": "Ru in place of Mo, with one Mo vacancy", "searched": {"PET-MAD": {"starts": 25, "forms": 5, "paths": 10}, "r²SCAN": {"forms": 2, "paths": 2, "further_tops_looked_at": 1}}, "forms": [{"form": "A", "Ru": {"neighbours_A": {"Mo": [2.69, 2.71, 2.72, 2.72, 2.73, 2.73, 2.73, 3.11, 3.12, 3.12, 3.13, 3.13, 3.13]}, "next_atom_beyond_those_A": 4.44, "Voronoi_volume_A3": 17.0, "from_the_nearest_Mo_site_A": 0.01, "Bader_charge_e": -0.82}, "emptiest_Mo_site_before_it_was_emptied": {"neighbours_A": {"Mo": [2.73, 2.73, 2.73, 2.73, 2.73, 2.73, 2.73, 2.73, 3.15, 3.15, 3.15, 3.15, 3.15, 3.15]}, "next_atom_beyond_those_A": 4.46, "Voronoi_volume_A3": 15.6}, "nearest_atom_to_that_site_now_A": 2.69, "Ru_to_that_A": 2.74, "over_the_lowest_form_eV": {"r²SCAN": 0.0}}, {"form": "B", "Ru": {"neighbours_A": {"Mo": [2.69, 2.69, 2.7, 2.7, 2.77, 2.77, 2.77, 2.77, 3.12, 3.12, 3.12, 3.12, 3.18]}, "next_atom_beyond_those_A": 4.39, "Voronoi_volume_A3": 15.9, "from_the_nearest_Mo_site_A": 0.05, "Bader_charge_e": -0.93}, "emptiest_Mo_site_before_it_was_emptied": {"neighbours_A": {"Mo": [2.73, 2.73, 2.73, 2.73, 2.73, 2.73, 2.73, 2.73, 3.15, 3.15, 3.15, 3.15, 3.15, 3.15]}, "next_atom_beyond_those_A": 4.46, "Voronoi_volume_A3": 15.6}, "nearest_atom_to_that_site_now_A": 2.7, "Ru_to_that_A": 3.1, "over_the_lowest_form_eV": {"r²SCAN": 0.2}}], "lowest_form_over_the_lowest_state_of_Ru_here_eV": {"r²SCAN": 2.68, "PBEsol": 2.62, "RPBE": 2.41}, "main_hops": [{"hop": 1, "between_forms": ["A", "A"], "atoms_that_move_A": [["Ru", 2.75]], "Ru_at_the_top": {"neighbours_A": {"Mo": [2.65, 2.65, 2.65, 2.65, 2.65, 2.65]}, "next_atom_beyond_those_A": 3.34, "Voronoi_volume_A3": 19.0, "Bader_charge_e": -0.61}, "top_over_its_two_ends_eV": {"r²SCAN": [1.16, 1.16]}, "top_over_the_lowest_form_eV": {"r²SCAN": 1.16}}, {"hop": 2, "between_forms": ["A", "B"], "atoms_that_move_A": [["Mo", 2.67]], "Mo_at_the_top": {"neighbours_A": {"Mo": [2.62, 2.63, 2.68, 2.69, 2.72], "Ru": [2.64]}, "next_atom_beyond_those_A": 3.24, "Voronoi_volume_A3": 19.2, "Bader_charge_e": 0.22}, "top_over_its_two_ends_eV": {"r²SCAN": [1.24, 1.05]}, "top_over_the_lowest_form_eV": {"r²SCAN": 1.24}}], "lowest_route_in_any_direction": {"hops_in_a_repeat": 5, "repeat_A": 2.74, "highest_hop": 2, "migration_barrier_eV": {"r²SCAN": 1.24, "PBEsol": 1.13, "RPBE": 1.09}}}, {"defect": "Ru as an interstitial, or on a site beside an interstitial Mo atom", "not_calculated": "The learned potential put this defect's forms, and any routes that it found, over 1 eV above another's."}], "at_the_boundary": [{"defect": "Ru on a site", "searched": {"PET-MAD": {"starts": 24, "forms": 8}, "r²SCAN": {"forms": 1}}, "forms": [{"form": "A", "Ru": {"height_A": 0.55, "neighbours_A": {"Mo": [2.46, 2.47, 2.67, 2.67, 2.8, 2.85, 2.92, 2.99, 3.01, 3.1, 3.1, 3.16]}, "next_atom_beyond_those_A": 3.83, "Voronoi_volume_A3": 15.8, "from_the_nearest_Mo_site_A": 0.16, "Bader_charge_e": -0.9}, "over_the_lowest_form_eV": {"r²SCAN": 0.0}}], "lowest_form_over_the_lowest_state_of_Ru_here_eV": {"r²SCAN": 0.0, "PBEsol": 0.0, "RPBE": 0.0}}, {"defect": "Ru in place of Mo, with one Mo vacancy", "searched": {"PET-MAD": {"starts": 284, "forms": 272, "paths": 915}, "r²SCAN": {"forms": 37, "paths": 28, "further_tops_looked_at": 30}}, "forms": [{"form": "A", "Ru": {"height_A": 0.52, "neighbours_A": {"Mo": [2.41, 2.45, 2.64, 2.66, 2.78, 2.82, 2.95, 2.97, 2.98, 3.03, 3.04]}, "next_atom_beyond_those_A": 3.88, "Voronoi_volume_A3": 15.4, "from_the_nearest_Mo_site_A": 0.27, "Bader_charge_e": -0.97}, "emptiest_Mo_site_before_it_was_emptied": {"height_A": 0.52, "neighbours_A": {"Mo": [2.45, 2.52, 2.68, 2.74, 2.75, 2.79, 2.9, 2.99, 3.07, 3.15, 3.15, 3.2]}, "next_atom_beyond_those_A": 3.53, "Voronoi_volume_A3": 15.9}, "nearest_atom_to_that_site_now_A": 2.06, "Ru_to_that_A": 3.33, "over_the_lowest_form_eV": {"r²SCAN": 0.0}}, {"form": "B", "Ru": {"height_A": 0.58, "neighbours_A": {"Mo": [2.43, 2.43, 2.64, 2.66, 2.78, 2.8, 2.95, 2.96, 3.0, 3.01, 3.05]}, "next_atom_beyond_those_A": 3.85, "Voronoi_volume_A3": 15.4, "from_the_nearest_Mo_site_A": 0.2, "Bader_charge_e": -0.97}, "emptiest_Mo_site_before_it_was_emptied": {"height_A": 0.52, "neighbours_A": {"Mo": [2.45, 2.52, 2.68, 2.74, 2.75, 2.79, 2.9, 2.99, 3.07, 3.15, 3.15, 3.2]}, "next_atom_beyond_those_A": 3.53, "Voronoi_volume_A3": 15.9}, "nearest_atom_to_that_site_now_A": 2.04, "Ru_to_that_A": 3.13, "over_the_lowest_form_eV": {"r²SCAN": 0.02}}, {"form": "C", "Ru": {"height_A": 0.55, "neighbours_A": {"Mo": [2.46, 2.49, 2.64, 2.68, 2.76, 2.8, 2.93, 2.97, 2.98, 3.08, 3.09, 3.19]}, "next_atom_beyond_those_A": 3.79, "Voronoi_volume_A3": 15.6, "from_the_nearest_Mo_site_A": 0.14, "Bader_charge_e": -0.88}, "emptiest_Mo_site_before_it_was_emptied": {"height_A": 0.52, "neighbours_A": {"Mo": [2.45, 2.52, 2.68, 2.74, 2.75, 2.79, 2.9, 2.99, 3.07, 3.15, 3.15, 3.2]}, "next_atom_beyond_those_A": 3.53, "Voronoi_volume_A3": 15.9}, "nearest_atom_to_that_site_now_A": 2.03, "Ru_to_that_A": 4.9, "over_the_lowest_form_eV": {"r²SCAN": 0.34}}, {"form": "D", "Ru": {"height_A": 0.57, "neighbours_A": {"Mo": [2.39, 2.47, 2.67, 2.68, 2.72, 2.81, 2.93, 2.96, 2.97, 3.06, 3.12]}, "next_atom_beyond_those_A": 3.57, "Voronoi_volume_A3": 15.5, "from_the_nearest_Mo_site_A": 0.14, "Bader_charge_e": -0.94}, "emptiest_Mo_site_before_it_was_emptied": {"height_A": 1.61, "neighbours_A": {"Mo": [2.45, 2.57, 2.65, 2.68, 2.7, 2.71, 2.9, 3.04, 3.06]}, "next_atom_beyond_those_A": 3.15, "Voronoi_volume_A3": 15.4}, "nearest_atom_to_that_site_now_A": 1.91, "Ru_to_that_A": 3.01, "over_the_lowest_form_eV": {"r²SCAN": 0.35}}, {"form": "E", "Ru": {"height_A": 1.67, "neighbours_A": {"Mo": [2.38, 2.5, 2.65, 2.65, 2.71, 2.72, 2.96, 2.98, 3.01]}, "next_atom_beyond_those_A": 3.1, "Voronoi_volume_A3": 15.5, "from_the_nearest_Mo_site_A": 0.1, "Bader_charge_e": -0.94}, "emptiest_Mo_site_before_it_was_emptied": {"height_A": 0.52, "neighbours_A": {"Mo": [2.45, 2.52, 2.68, 2.74, 2.75, 2.79, 2.9, 2.99, 3.07, 3.15, 3.15, 3.2]}, "next_atom_beyond_those_A": 3.53, "Voronoi_volume_A3": 15.9}, "nearest_atom_to_that_site_now_A": 2.01, "Ru_to_that_A": 2.98, "over_the_lowest_form_eV": {"r²SCAN": 0.44}}, {"form": "F", "Ru": {"height_A": 1.45, "neighbours_A": {"Mo": [2.65, 2.66, 2.67, 2.69, 2.74, 2.84, 3.02, 3.03, 3.08, 3.11, 3.15, 3.27]}, "next_atom_beyond_those_A": 4.06, "Voronoi_volume_A3": 18.1, "from_the_nearest_Mo_site_A": 0.2, "Bader_charge_e": -0.76}, "emptiest_Mo_site_before_it_was_emptied": {"height_A": 0.52, "neighbours_A": {"Mo": [2.45, 2.52, 2.68, 2.74, 2.75, 2.79, 2.9, 2.99, 3.07, 3.15, 3.15, 3.2]}, "next_atom_beyond_those_A": 3.53, "Voronoi_volume_A3": 15.9}, "nearest_atom_to_that_site_now_A": 2.25, "Ru_to_that_A": 2.25, "over_the_lowest_form_eV": {"r²SCAN": 1.03}}, {"form": "G", "Ru": {"height_A": 0.57, "neighbours_A": {"Mo": [2.63, 2.67, 2.74, 2.74, 2.89, 2.94, 3.02, 3.12, 3.12, 3.13, 3.19]}, "next_atom_beyond_those_A": 3.36, "Voronoi_volume_A3": 18.0, "from_the_nearest_Mo_site_A": 0.11, "Bader_charge_e": -0.76}, "emptiest_Mo_site_before_it_was_emptied": {"height_A": 0.52, "neighbours_A": {"Mo": [2.45, 2.52, 2.68, 2.74, 2.75, 2.79, 2.9, 2.99, 3.07, 3.15, 3.15, 3.2]}, "next_atom_beyond_those_A": 3.53, "Voronoi_volume_A3": 15.9}, "nearest_atom_to_that_site_now_A": 2.09, "Ru_to_that_A": 2.73, "over_the_lowest_form_eV": {"r²SCAN": 1.05}}, {"form": "H", "Ru": {"height_A": 1.67, "neighbours_A": {"Mo": [2.43, 2.52, 2.64, 2.68, 2.73, 2.75, 2.95, 2.96, 3.01]}, "next_atom_beyond_those_A": 3.11, "Voronoi_volume_A3": 15.6, "from_the_nearest_Mo_site_A": 0.11, "Bader_charge_e": -0.96}, "emptiest_Mo_site_before_it_was_emptied": {"height_A": 0.65, "neighbours_A": {"Mo": [2.68, 2.68, 2.74, 2.77, 2.79, 2.87, 3.04, 3.15, 3.15, 3.17, 3.25, 3.28, 3.29]}, "next_atom_beyond_those_A": 3.44, "Voronoi_volume_A3": 17.6}, "nearest_atom_to_that_site_now_A": 2.49, "Ru_to_that_A": 3.27, "over_the_lowest_form_eV": {"r²SCAN": 1.77}}], "lowest_form_over_the_lowest_state_of_Ru_here_eV": {"r²SCAN": 1.15, "PBEsol": 1.24, "RPBE": 1.09}, "main_hops": [{"hop": 1, "between_forms": ["E", "D"], "atoms_that_move_A": [["Ru", 3.09]], "Ru_at_the_top": {"height_A": 0.52, "neighbours_A": {"Mo": [2.35, 2.53, 2.53, 2.63, 2.75, 2.87]}, "next_atom_beyond_those_A": 3.11, "Voronoi_volume_A3": 17.9, "Bader_charge_e": -0.73}, "top_over_its_two_ends_eV": {"r²SCAN": [1.5, 1.58]}, "top_over_the_lowest_form_eV": {"r²SCAN": 1.93}}, {"hop": 2, "between_forms": ["H", "E"], "atoms_that_move_A": [["Mo", 2.44]], "Mo_at_the_top": {"height_A": 0.53, "neighbours_A": {"Mo": [2.52, 2.53, 2.6, 2.85, 2.88, 2.88, 3.07, 3.07], "Ru": [2.89]}, "next_atom_beyond_those_A": 3.47, "Voronoi_volume_A3": 18.9, "Bader_charge_e": 0.02}, "top_over_its_two_ends_eV": {"r²SCAN": [0.19, 1.53]}, "top_over_the_lowest_form_eV": {"r²SCAN": 1.97}}, {"hop": 3, "between_forms": ["one that isn't listed", "one that isn't listed"], "atoms_that_move_A": [["Mo", 2.28]], "Mo_at_the_top": {"height_A": 2.3, "neighbours_A": {"Mo": [2.52, 2.68, 2.7, 2.75, 2.77, 2.97, 3.05, 3.16]}, "next_atom_beyond_those_A": 3.53, "Voronoi_volume_A3": 20.0, "Bader_charge_e": 0.14}, "top_over_the_lowest_form_eV": {"r²SCAN": 2.05}}, {"hop": 4, "between_forms": ["H", "F"], "atoms_that_move_A": [["Mo", 2.55]], "Mo_at_the_top": {"height_A": 0.54, "neighbours_A": {"Ru": [2.47], "Mo": [2.63, 2.74, 2.74, 2.75, 2.75, 2.99]}, "next_atom_beyond_those_A": 3.24, "Voronoi_volume_A3": 19.0, "Bader_charge_e": 0.15}, "top_over_its_two_ends_eV": {"r²SCAN": [0.3, 1.04]}, "top_over_the_lowest_form_eV": {"r²SCAN": 2.07}}, {"hop": 5, "between_forms": ["one that isn't listed", "one that isn't listed"], "atoms_that_move_A": [["Mo", 2.45], ["Ru", 2.41], ["Mo", 1.7]], "Ru_at_the_top": {"height_A": 0.27, "neighbours_A": {"Mo": [2.43, 2.51, 2.53, 2.59, 2.66, 2.71, 2.9]}, "next_atom_beyond_those_A": 3.2, "Voronoi_volume_A3": 16.0, "Bader_charge_e": -0.79}, "top_over_the_lowest_form_eV": {"r²SCAN": 2.07}}, {"hop": 6, "between_forms": ["C", "G"], "atoms_that_move_A": [["Ru", 2.81], ["Mo", 2.61]], "Ru_at_the_top": {"height_A": 0.22, "neighbours_A": {"Mo": [2.49, 2.5, 2.56, 2.58, 2.61]}, "next_atom_beyond_those_A": 2.97, "Voronoi_volume_A3": 17.8, "Bader_charge_e": -0.69}, "top_over_its_two_ends_eV": {"r²SCAN": [1.75, 1.04]}, "top_over_the_lowest_form_eV": {"r²SCAN": 2.09}}], "lowest_route_along_[001]": {"hops_in_a_repeat": 11, "repeat_A": {"[001]": 3.15, "[3-50]": 0.0}, "highest_hop": 4, "migration_barrier_eV": {"r²SCAN": 2.07, "PBEsol": 1.97, "RPBE": 1.86}}, "lowest_route_along_[3-50]": {"hops_in_a_repeat": 26, "repeat_A": {"[001]": 1.58, "[3-50]": 9.19}, "highest_hop": 6, "migration_barrier_eV": {"r²SCAN": 2.09, "PBEsol": 2.02, "RPBE": 1.89}}}, {"defect": "Ru as an interstitial, or on a site beside an interstitial Mo atom", "searched": {"PET-MAD": {"starts": 205, "forms": 42, "paths": 863}, "r²SCAN": {"forms": 12, "paths": 10, "further_tops_looked_at": 2}}, "forms": [{"form": "A", "Ru": {"height_A": 0.5, "neighbours_A": {"Mo": [2.32, 2.34, 2.62, 2.63, 2.64, 2.67, 2.76, 2.79, 2.85, 2.96]}, "next_atom_beyond_those_A": 3.77, "Voronoi_volume_A3": 13.7, "from_the_nearest_Mo_site_A": 1.49, "Bader_charge_e": -1.05}, "host_atoms_well_off_their_sites": 1, "over_the_lowest_form_eV": {"r²SCAN": 0.0}}, {"form": "B", "Ru": {"height_A": 0.56, "neighbours_A": {"Mo": [2.43, 2.48, 2.63, 2.65, 2.8, 2.81, 2.88, 2.94]}, "next_atom_beyond_those_A": 3.11, "Voronoi_volume_A3": 15.7, "from_the_nearest_Mo_site_A": 0.08, "Bader_charge_e": -0.89}, "Mo_atom_farthest_off_a_site": {"height_A": 0.26, "neighbours_A": {"Mo": [2.32, 2.39, 2.6, 2.65, 2.69, 2.74, 2.82, 2.83, 2.98, 3.01]}, "next_atom_beyond_those_A": 3.38, "Voronoi_volume_A3": 14.4, "from_the_nearest_Mo_site_A": 1.35}, "Ru_to_that_A": 4.57, "host_atoms_well_off_their_sites": 2, "over_the_lowest_form_eV": {"r²SCAN": 0.39}}, {"form": "C", "Ru": {"height_A": 2.36, "neighbours_A": {"Mo": [2.31, 2.45, 2.6, 2.63, 2.71, 2.72, 2.88, 2.89]}, "next_atom_beyond_those_A": 3.09, "Voronoi_volume_A3": 14.9, "from_the_nearest_Mo_site_A": 0.67, "Bader_charge_e": -0.88}, "Mo_atom_farthest_off_a_site": {"height_A": 0.69, "neighbours_A": {"Ru": [2.31], "Mo": [2.39, 2.58, 2.64, 2.74, 2.75, 2.76, 2.8, 2.86, 2.99]}, "next_atom_beyond_those_A": 3.6, "Voronoi_volume_A3": 14.1, "from_the_nearest_Mo_site_A": 1.61}, "Ru_to_that_A": 2.31, "host_atoms_well_off_their_sites": 1, "over_the_lowest_form_eV": {"r²SCAN": 0.51}}, {"form": "D", "Ru": {"height_A": 0.54, "neighbours_A": {"Mo": [2.55, 2.58, 2.64, 2.65, 2.7, 2.81, 2.83, 2.87, 2.99, 3.06, 3.13, 3.19, 3.24]}, "next_atom_beyond_those_A": 4.17, "Voronoi_volume_A3": 15.3, "from_the_nearest_Mo_site_A": 0.17, "Bader_charge_e": -0.9}, "Mo_atom_farthest_off_a_site": {"height_A": 0.25, "neighbours_A": {"Mo": [2.33, 2.39, 2.59, 2.65, 2.76, 2.77, 2.82, 2.98, 3.01], "Ru": [2.7]}, "next_atom_beyond_those_A": 3.39, "Voronoi_volume_A3": 14.4, "from_the_nearest_Mo_site_A": 1.37}, "Ru_to_that_A": 2.7, "host_atoms_well_off_their_sites": 2, "over_the_lowest_form_eV": {"r²SCAN": 0.56}}, {"form": "E", "Ru": {"height_A": 0.61, "neighbours_A": {"Mo": [2.46, 2.6, 2.61, 2.62, 2.72, 2.75, 2.87, 2.88, 2.93, 3.04, 3.07]}, "next_atom_beyond_those_A": 3.4, "Voronoi_volume_A3": 15.3, "from_the_nearest_Mo_site_A": 0.2, "Bader_charge_e": -0.85}, "Mo_atom_farthest_off_a_site": {"height_A": 0.37, "neighbours_A": {"Mo": [2.43, 2.47, 2.48, 2.53, 2.64, 2.65, 3.01], "Ru": [2.75]}, "next_atom_beyond_those_A": 3.2, "Voronoi_volume_A3": 14.9, "from_the_nearest_Mo_site_A": 1.71}, "Ru_to_that_A": 2.75, "host_atoms_well_off_their_sites": 3, "over_the_lowest_form_eV": {"r²SCAN": 1.41}}], "lowest_form_over_the_lowest_state_of_Ru_here_eV": {"r²SCAN": 1.23, "PBEsol": 1.26, "RPBE": 1.14}, "main_hops": [{"hop": 1, "between_forms": ["A", "D"], "atoms_that_move_A": [["Ru", 2.78], ["Mo", 2.49], ["Mo", 0.95]], "Ru_at_the_top": {"height_A": 0.84, "neighbours_A": {"Mo": [2.36, 2.46, 2.52, 2.59, 2.66, 2.89]}, "next_atom_beyond_those_A": 3.03, "Voronoi_volume_A3": 16.0, "Bader_charge_e": -0.81}, "top_over_its_two_ends_eV": {"r²SCAN": [1.4, 0.83]}, "top_over_the_lowest_form_eV": {"r²SCAN": 1.4}}, {"hop": 2, "between_forms": ["E", "one that isn't listed"], "atoms_that_move_A": [["Mo", 1.0], ["Mo", 0.87], ["Mo", 0.81]], "Mo_at_the_top": {"height_A": 0.09, "neighbours_A": {"Mo": [2.53, 2.57, 2.62, 2.7, 2.72, 2.79, 2.87, 3.07, 3.15, 3.16, 3.17]}, "next_atom_beyond_those_A": 3.35, "Voronoi_volume_A3": 16.5, "Bader_charge_e": 0.02}, "top_over_the_lowest_form_eV": {"r²SCAN": 1.43}}, {"hop": 3, "between_forms": ["A", "C"], "atoms_that_move_A": [["Ru", 2.48], ["Mo", 1.75]], "Ru_at_the_top": {"height_A": 1.53, "neighbours_A": {"Mo": [2.35, 2.42, 2.53, 2.64, 2.66, 2.83, 2.84]}, "next_atom_beyond_those_A": 3.19, "Voronoi_volume_A3": 16.3, "Bader_charge_e": -0.72}, "top_over_its_two_ends_eV": {"r²SCAN": [1.51, 1.0]}, "top_over_the_lowest_form_eV": {"r²SCAN": 1.51}}, {"hop": 4, "between_forms": ["B", "E"], "atoms_that_move_A": [["Mo", 1.63], ["Mo", 1.61], ["Mo", 0.94]], "Mo_at_the_top": {"height_A": 0.7, "neighbours_A": {"Mo": [2.4, 2.51, 2.53, 2.68, 2.81, 2.9, 2.97]}, "next_atom_beyond_those_A": 3.15, "Voronoi_volume_A3": 16.6, "Bader_charge_e": -0.06}, "top_over_its_two_ends_eV": {"r²SCAN": [1.14, 0.12]}, "top_over_the_lowest_form_eV": {"r²SCAN": 1.53}}], "lowest_route_along_[001]": {"hops_in_a_repeat": 5, "repeat_A": {"[001]": 3.15, "[3-50]": 0.0}, "highest_hop": 3, "migration_barrier_eV": {"r²SCAN": 1.51, "PBEsol": 1.46, "RPBE": 1.38}}, "lowest_route_along_[3-50]": {"hops_in_a_repeat": 12, "repeat_A": {"[001]": 1.57, "[3-50]": 9.19}, "highest_hop": 4, "migration_barrier_eV": {"r²SCAN": 1.53, "PBEsol": 1.5, "RPBE": 1.41}}}], "result": {"in the perfect crystal": {"carried_in_r²SCAN_by": "Ru in place of Mo, with one Mo vacancy", "activation_energy_eV": {"r²SCAN": 3.93, "PBEsol": 3.76, "RPBE": 3.5}}, "along [001]": {"carried_in_r²SCAN_by": "Ru as an interstitial, or on a site beside an interstitial Mo atom", "activation_energy_eV": {"r²SCAN": 2.74, "PBEsol": 2.72, "RPBE": 2.52}}, "along [3-50]": {"carried_in_r²SCAN_by": "Ru as an interstitial, or on a site beside an interstitial Mo atom", "activation_energy_eV": {"r²SCAN": 2.76, "PBEsol": 2.75, "RPBE": 2.55}}, "segregation_energy_eV_negative_if_bound": {"r²SCAN": -1.1, "PBEsol": -1.04, "RPBE": -1.02}, "easiest_top_over_the_lowest_state_in_the_perfect_crystal_eV": {"r²SCAN": 1.64, "PBEsol": 1.68, "RPBE": 1.49}, "easiest_direction_less_the_perfect_crystal_eV": {"r²SCAN": -1.18, "PBEsol": -1.04, "RPBE": -0.98}, "agreement": "The methods agree on the sign. In r²SCAN, PBEsol and RPBE the activation energy is lower along the boundary. They span 0.20 eV, or 17% of the largest.", "with_the_segregation_energy_counted": {"about": "That difference plus the segregation energy is the change in the activation energy of the flux of Ru, while it's dilute and in equilibrium with the perfect crystal. A strongly bound one soon fills its sites, and then gains less.", "easiest_direction_less_the_perfect_crystal_eV": {"r²SCAN": -2.29, "PBEsol": -2.07, "RPBE": -2.01}, "agreement": "The methods agree on the sign. In r²SCAN, PBEsol and RPBE that flux has a lower activation energy along the boundary. They span 0.28 eV, or 12% of the largest."}, "second_code": "On the same structures and the relaxations' k-points, r²SCAN gives the easiest route a migration barrier of 1.50 eV in our DFT code and 1.51 eV in VASP, 0% apart.", "log10_rates": {"about": "The common logarithm of (kT/h) exp(−E/kT), per second, with that activation energy as E. The prefactor is assumed, and entropies and correlation are left out, so it may be off by a few powers of ten.", "at_100_C": {"easiest direction": {"r²SCAN": -24.1, "PBEsol": -23.8, "RPBE": -21.1, "spread": 3.0}, "perfect crystal": {"r²SCAN": -40.2, "PBEsol": -37.9, "RPBE": -34.4, "spread": 5.8}}, "at_400_C": {"easiest direction": {"r²SCAN": -7.4, "PBEsol": -7.2, "RPBE": -5.7, "spread": 1.7}, "perfect crystal": {"r²SCAN": -16.3, "PBEsol": -15.0, "RPBE": -13.1, "spread": 3.2}}}}, "structures": {"of": "Ru as an interstitial, or on a site beside an interstitial Mo atom, at the boundary, relaxed in r²SCAN", "cell_A": [[9.4523, 0.0, 0.0], [4.7262, 9.186, 0.0], [0.0, 0.0, 26.3686]], "boundary_at_z_A": 13.18, "symbols": "Mo Mo Mo Mo Mo Mo Mo Mo Mo Mo Mo Mo Mo Mo Mo Mo Mo Mo Mo Mo Mo Mo Mo Mo Mo Mo Mo Mo Mo Mo Mo Mo Mo Mo Mo Mo Mo Mo Mo Mo Mo Mo Mo Mo Mo Mo Mo Mo Mo Mo Mo Mo Mo Mo Mo Mo Mo Mo Mo Mo Mo Mo Mo Mo Mo Mo Mo Mo Mo Mo Mo Mo Mo Mo Mo Mo Mo Mo Mo Mo Mo Mo Mo Mo Mo Mo Mo Mo Mo Mo Mo Mo Mo Mo Mo Mo Mo Mo Mo Mo Mo Mo Mo Mo Mo Mo Mo Mo Mo Mo Mo Mo Mo Mo Mo Mo Mo Mo Mo Mo Mo Mo Mo Mo Mo Mo Mo Mo Mo Mo Mo Mo Mo Mo Mo Mo Mo Mo Mo Mo Mo Mo Mo Mo Ru", "lowest_form_A": [[0.13, 4.9, 0.52], [1.66, 7.1, 0.65], [2.12, 0.15, 1.61], [0.5, 2.29, 1.95], [-0.29, 6.89, 24.42], [1.33, 4.75, 24.76], [2.45, 2.51, 25.72], [0.92, 0.31, 25.84], [3.28, 4.9, 0.52], [4.81, 7.1, 0.65], [5.27, 0.15, 1.61], [3.65, 2.29, 1.95], [2.86, 6.89, 24.42], [4.48, 4.75, 24.76], [5.6, 2.51, 25.72], [4.07, 0.31, 25.84], [6.44, 4.9, 0.52], [7.96, 7.1, 0.65], [8.42, 0.15, 1.61], [6.8, 2.29, 1.95], [6.01, 6.89, 24.42], [7.63, 4.75, 24.76], [8.75, 2.51, 25.72], [7.22, 0.31, 25.84], [1.91, 4.43, 2.57], [0.35, 6.63, 3.02], [-1.14, 8.74, 3.62], [2.02, 1.76, 4.16], [0.42, 3.9, 4.68], [2.0, 6.05, 5.2], [0.43, 8.21, 5.76], [0.44, 1.18, 6.26], [2.02, 3.35, 6.83], [0.44, 5.51, 7.36], [-1.12, 7.65, 7.91], [2.05, 0.62, 8.44], [0.48, 2.79, 8.9], [2.01, 4.98, 9.51], [0.51, 7.09, 10.11], [0.57, 0.05, 10.54], [1.94, 2.22, 11.26], [0.31, 4.43, 11.53], [-0.84, 6.61, 12.64], [0.71, 8.78, 12.65], [1.35, 4.3, 13.73], [-0.2, 2.14, 14.1], [-0.61, 9.06, 14.78], [1.04, 6.94, 15.16], [-0.41, 4.8, 15.8], [1.15, 2.6, 16.32], [2.66, 0.45, 16.87], [-0.47, 7.46, 17.39], [1.12, 5.32, 17.93], [-0.44, 3.14, 18.47], [1.12, 0.98, 19.02], [1.13, 8.0, 19.55], [-0.43, 5.84, 20.08], [1.14, 3.67, 20.61], [2.71, 1.51, 21.17], [-0.43, 8.53, 21.7], [1.18, 6.39, 22.22], [-0.38, 4.18, 22.74], [1.1, 2.06, 23.35], [1.1, 9.04, 23.8], [5.06, 4.43, 2.57], [3.5, 6.62, 3.02], [2.01, 8.74, 3.62], [5.17, 1.76, 4.16], [3.57, 3.9, 4.68], [5.14, 6.06, 5.21], [3.58, 8.2, 5.75], [3.59, 1.18, 6.28], [5.16, 3.34, 6.83], [3.59, 5.51, 7.36], [2.03, 7.64, 7.89], [5.19, 0.63, 8.45], [3.58, 2.77, 8.98], [5.14, 4.97, 9.51], [3.66, 7.08, 10.11], [3.69, 0.06, 10.56], [5.02, 2.24, 11.16], [3.43, 4.38, 11.58], [2.32, 6.66, 12.58], [3.95, 8.77, 12.66], [4.49, 4.38, 13.79], [2.82, 2.12, 13.98], [2.57, 9.07, 14.8], [4.19, 6.95, 15.18], [2.73, 4.82, 15.81], [4.23, 2.62, 16.42], [5.82, 0.43, 16.9], [2.68, 7.47, 17.4], [4.27, 5.33, 17.94], [2.7, 3.15, 18.49], [4.27, 0.97, 19.04], [4.28, 8.01, 19.53], [2.72, 5.85, 20.08], [4.3, 3.67, 20.62], [5.87, 1.51, 21.17], [2.72, 8.54, 21.7], [4.33, 6.39, 22.21], [2.77, 4.18, 22.74], [4.25, 2.06, 23.35], [4.25, 9.04, 23.8], [8.21, 4.43, 2.56], [6.65, 6.62, 3.02], [5.17, 8.74, 3.62], [8.32, 1.76, 4.16], [6.72, 3.9, 4.68], [8.3, 6.06, 5.2], [6.74, 8.2, 5.76], [6.74, 1.18, 6.28], [8.31, 3.35, 6.82], [6.74, 5.5, 7.37], [5.18, 7.64, 7.9], [8.34, 0.6, 8.4], [6.73, 2.78, 8.95], [8.3, 4.99, 9.49], [6.82, 7.08, 10.11], [6.85, 0.03, 10.5], [8.49, 2.26, 10.9], [6.59, 4.37, 11.53], [5.47, 6.59, 12.44], [7.04, 8.87, 12.65], [7.62, 4.28, 13.76], [5.63, 2.13, 14.43], [5.72, 9.07, 14.76], [7.33, 6.92, 15.16], [5.89, 4.82, 15.85], [7.45, 2.61, 16.33], [8.97, 0.46, 16.85], [5.82, 7.47, 17.39], [7.43, 5.31, 17.93], [5.86, 3.15, 18.49], [7.43, 0.98, 19.02], [7.43, 8.0, 19.54], [5.87, 5.85, 20.09], [7.45, 3.67, 20.62], [9.02, 1.51, 21.17], [5.87, 8.54, 21.7], [7.48, 6.39, 22.22], [5.92, 4.18, 22.74], [7.4, 2.06, 23.35], [7.4, 9.04, 23.8], [2.37, 10.88, 12.69]], "top_of_the_easiest_route_A": [[0.13, 4.9, 0.52], [1.66, 7.1, 0.65], [2.12, 0.15, 1.61], [0.5, 2.29, 1.95], [-0.29, 6.89, 24.42], [1.33, 4.75, 24.76], [2.45, 2.51, 25.72], [0.92, 0.31, 25.84], [3.28, 4.9, 0.52], [4.81, 7.1, 0.65], [5.27, 0.15, 1.61], [3.65, 2.29, 1.95], [2.86, 6.89, 24.42], [4.48, 4.75, 24.76], [5.6, 2.51, 25.72], [4.07, 0.31, 25.84], [6.44, 4.9, 0.52], [7.96, 7.1, 0.65], [8.42, 0.15, 1.61], [6.8, 2.29, 1.95], [6.01, 6.89, 24.42], [7.63, 4.75, 24.76], [8.75, 2.51, 25.72], [7.22, 0.31, 25.84], [1.92, 4.41, 2.57], [0.37, 6.61, 3.02], [-1.12, 8.73, 3.63], [2.03, 1.74, 4.17], [0.44, 3.87, 4.68], [2.02, 6.03, 5.2], [0.46, 8.18, 5.76], [0.47, 1.14, 6.28], [2.06, 3.29, 6.85], [0.48, 5.46, 7.34], [-1.07, 7.61, 7.87], [2.09, 0.59, 8.47], [0.49, 2.72, 8.95], [2.01, 4.9, 9.49], [0.58, 7.04, 10.09], [0.6, -0.11, 10.51], [1.52, 2.13, 11.58], [0.26, 4.54, 11.52], [-0.78, 6.64, 12.79], [0.81, 8.78, 12.66], [1.22, 4.34, 13.75], [-0.46, 2.15, 14.08], [-0.61, 9.17, 14.76], [1.0, 7.0, 15.17], [-0.49, 4.86, 15.75], [1.05, 2.67, 16.37], [2.63, 0.48, 16.9], [-0.5, 7.51, 17.38], [1.08, 5.37, 17.92], [-0.49, 3.19, 18.47], [1.09, 1.01, 19.03], [1.1, 8.04, 19.54], [-0.46, 5.88, 20.08], [1.12, 3.7, 20.61], [2.69, 1.54, 21.17], [-0.45, 8.56, 21.7], [1.17, 6.4, 22.21], [-0.39, 4.2, 22.74], [1.09, 2.07, 23.35], [1.09, 9.06, 23.8], [5.07, 4.41, 2.57], [3.52, 6.61, 3.02], [2.03, 8.72, 3.62], [5.18, 1.73, 4.16], [3.59, 3.87, 4.69], [5.17, 6.02, 5.2], [3.61, 8.17, 5.75], [3.62, 1.16, 6.32], [5.19, 3.29, 6.83], [3.62, 5.45, 7.36], [2.08, 7.6, 7.9], [5.25, 0.59, 8.46], [3.63, 2.67, 9.14], [5.16, 4.91, 9.39], [3.73, 7.01, 10.13], [3.78, -0.07, 10.51], [3.87, 1.86, 12.26], [3.46, 4.43, 11.51], [2.36, 6.62, 12.69], [3.94, 8.94, 12.63], [4.36, 4.36, 13.76], [2.57, 2.16, 14.36], [2.55, 9.16, 14.75], [4.14, 7.02, 15.18], [2.68, 4.88, 15.81], [4.24, 2.67, 16.38], [5.78, 0.48, 16.89], [2.64, 7.52, 17.38], [4.24, 5.37, 17.92], [2.67, 3.19, 18.48], [4.25, 1.01, 19.03], [4.26, 8.04, 19.54], [2.7, 5.88, 20.08], [4.28, 3.7, 20.61], [5.85, 1.54, 21.17], [2.71, 8.56, 21.7], [4.32, 6.41, 22.21], [2.76, 4.2, 22.73], [4.24, 2.07, 23.35], [4.24, 9.06, 23.8], [8.22, 4.42, 2.56], [6.67, 6.62, 3.02], [5.18, 8.72, 3.62], [8.34, 1.73, 4.16], [6.74, 3.87, 4.67], [8.32, 6.03, 5.19], [6.76, 8.18, 5.76], [6.77, 1.14, 6.28], [8.34, 3.3, 6.82], [6.78, 5.47, 7.32], [5.22, 7.6, 7.88], [8.39, 0.58, 8.42], [6.78, 2.74, 8.96], [8.34, 4.94, 9.41], [6.89, 7.02, 10.07], [6.96, -0.05, 10.52], [8.47, 2.24, 11.06], [6.56, 4.66, 11.42], [5.53, 6.6, 12.91], [7.08, 8.79, 12.65], [7.49, 4.26, 13.66], [5.8, 2.13, 14.29], [5.69, 9.18, 14.76], [7.31, 6.99, 15.18], [5.83, 4.87, 15.78], [7.39, 2.66, 16.33], [8.93, 0.5, 16.87], [5.8, 7.52, 17.38], [7.39, 5.36, 17.92], [5.83, 3.19, 18.47], [7.4, 1.02, 19.02], [7.41, 8.03, 19.55], [5.85, 5.88, 20.08], [7.43, 3.7, 20.61], [8.99, 1.54, 21.17], [5.86, 8.56, 21.7], [7.47, 6.4, 22.22], [5.91, 4.2, 22.73], [7.39, 2.07, 23.35], [7.39, 9.06, 23.8], [1.39, 11.37, 11.65]]}, "run_times": ["search for forms and paths on the learned potential PET-MAD, 30 runs (127 to 145 atoms): 2 to 1,291 s each on 8 vCPUs (AMD EPYC, AMD EPYC 9755).", "search for forms and paths on the learned potential PET-MAD, 2 runs (143 to 145 atoms): 4,328 to 4,610 s each on 16 vCPUs (AMD EPYC 9755).", "force constants on the learned potential PET-MAD, from which DFT's optimiser starts, 25 runs (143 to 145 atoms): 55 to 331 s each on 8 vCPUs (AMD EPYC 9755).", "r²SCAN relaxations of forms, paths and saddles in our DFT code, 32 runs (143 to 145 atoms): 10 to 200 s each on one H100.", "r²SCAN single point, with a search for lower electronic states, in our DFT code, 29 runs (127 to 145 atoms): 34 to 60 s each on one H100.", "PBEsol stresses of the perfect crystal, for its lattice, in our DFT code (1 atoms): 5 s on 16 vCPUs (AMD EPYC).", "PBEsol single point, with a search for lower electronic states, in our DFT code, 13 runs (127 to 145 atoms): 23 to 32 s each on one H100.", "RPBE stresses of the perfect crystal, for its lattice, in our DFT code (1 atoms): 4 s on 16 vCPUs (AMD EPYC).", "RPBE single point, with a search for lower electronic states, in our DFT code, 13 runs (127 to 145 atoms): 18 to 29 s each on one H100.", "r²SCAN single point, with a search for lower electronic states, in our DFT code (144 atoms): 51 s on one H200.", "r²SCAN relaxations of forms, paths and saddles in our DFT code, 6 runs (127 to 128 atoms): 231 to 1,369 s each on 8 vCPUs (AMD EPYC 9755).", "r²SCAN single point, with a search for lower electronic states, in our DFT code (128 atoms): 265 s on 16 vCPUs (AMD EPYC).", "PBEsol single point, with a search for lower electronic states, in our DFT code (128 atoms): 26 s on one H200.", "RPBE single point, with a search for lower electronic states, in our DFT code (128 atoms): 15 s on one H200."]}